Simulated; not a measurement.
{"subject": "Segregation of Si to the coincidence interface of Cu(111) with Si-terminated 3C-SiC(111)", "series": ["Guests at the coincidence interface of Cu(111) with Si-terminated 3C-SiC(111), in which the guest changes", "Si at the interfaces of Cu (fcc), in which the other material or the faces that meet changes"], "method": "Plane-wave PAW r²SCAN, at a cutoff of 450 eV, with no spin–orbit coupling, zero-point energy or entropy. The periodic cell has 163 sites and one guest for every 0.72 nm² of the interface, 9.1 Å from its images. Its size is fixed, and its second interface, whose atoms are held, is 14.4 Å away across the Cu. The learned potential PET-MAD proposed forms at the interface from 68 starts. r²SCAN relaxed 8 of those forms, mostly the likeliest to be lowest. The perfect crystal, in a cell of 108 sites, was searched likewise. The starts had the guest both on sites and in holes, and an atom that it replaces goes to the perfect crystal. A guest beside a vacancy wasn't tried, and a large one may lie lower there. Nor was it tried on the sites of the SiC or inside that, where it may lie lower. Relaxations ran to 0.015 eV/Å, looser than the program's default, on 6 k-points with a Gaussian smearing of 0.25 eV. Each energy is a single point on 34 k-points, at a smearing of 0.15 eV, with a search for lower electronic states, extrapolated to no smearing. In those the program solves a few k-points and interpolates to the rest, which isn't its default, and the search's trials take a coarser mesh. The other cells' meshes are about as dense. The other methods are such single points on r²SCAN's lowest structures, scaled to their own volume of Cu: PBEsol (390 eV, lengths × 0.9964) and RPBE (390 eV, lengths × 1.0269). Neighbours are an element's atoms up to 1.25 times as far as its nearest. A segregation energy is a form's energy less that of the guest's lowest form in the perfect crystal, so a negative one means that the interface binds it. Whether the guest would dissolve or precipitate isn't tested.", "known_errors": "In our tests on 6 cases at interfaces, twice the area moved the lowest segregation energy by 0.04 eV on average (8% of the mean size, and at most 0.11 eV), and the change in the work of separation by 0.07 eV on average (8% of the mean size, and at most 0.18 eV). Harder searches on other potentials found a form over 0.05 eV lower, in the bulk or at the interface, in none of 20 random cases, and on the faces in 4 of 20. None of those tests had a compound wire or SiO2. ", "lab_check": "Too few measurements could be compared to pass or fail our segregation energies at interfaces. Against the only one, a loosely measured enthalpy at Al's interface with Al₂O₃, r²SCAN bound the guest too weakly, by 57% of the measured size.", "clean_interface": {"method": "r²SCAN", "surface_cells_of_wire_and_partner": [13, 9], "angle_between_their_shortest_lattice_vectors_deg": 13.9, "wire_strain_percent": 0, "partner_principal_strains_percent": [-1.4, -1.4], "wire_thickness_A": 14.4, "partner_thickness_A": 10.3, "wire_atoms_in_a_full_layer": 13, "wire_atoms_added_at_the_interface": 0, "wires_outer_layers": [{"atoms": 13, "spacing_from_the_partners_first_layer_A": 2.2}], "pairs_across_the_interface": {"Cu-C": {"shortest_A": 2.81}, "Cu-Si": {"shortest_A": 2.33, "within_2.92_A": {"pairs_per_nm2": 26.4, "mean_A": 2.55}}}, "work_of_separation_J_m2": 3.3, "work_of_parting_one_layer_within_the_wire_J_m2": 2.95, "found_by": "learned potentials' searches over translations and the number of the wire's atoms, with the lowest forms relaxed in r²SCAN. The orientation and termination were chosen, and the interface was kept sharp."}, "in_the_perfect_crystal": [{"form": "in place of Cu", "r²SCAN": {"site_without_the_guest": {"neighbours": "12 Cu at a mean 2.53 Å", "Voronoi_volume_A3": 11.4}, "guest_to_neighbours_A": {"Cu": [2.52, 2.52, 2.52, 2.52, 2.52, 2.52, 2.52, 2.52, 2.52, 2.52, 2.52, 2.52]}, "guest_Voronoi_volume_A3": 11.3, "largest_move_of_the_host_A": 0.02, "guest_Bader_charge_e": 0.1}}], "at_the_interface": [{"form": "in place of Cu, 1.2 Å from the plane", "such_places_per_nm2": 1.39, "r²SCAN": {"site_without_the_guest": {"neighbours": "1 Si at a mean 2.33 Å and 9 Cu at a mean 2.52 Å", "Voronoi_volume_A3": 11.9}, "guest_to_neighbours_A": {"Si": [2.39], "Cu": [2.46, 2.46, 2.46, 2.52, 2.52, 2.52, 2.55, 2.55, 2.55]}, "guest_Voronoi_volume_A3": 12.1, "largest_move_of_the_host_A": 0.07, "guest_Bader_charge_e": -0.12, "segregation_energy_eV": -0.34}}, {"form": "in place of Cu, 1.2 Å from the plane", "such_places_per_nm2": 4.17, "r²SCAN": {"site_without_the_guest": {"neighbours": "1 Si at a mean 2.39 Å, 9 Cu at a mean 2.53 Å and 4 C at a mean 3.61 Å", "Voronoi_volume_A3": 12.3}, "guest_to_neighbours_A": {"Cu": [2.42, 2.46, 2.51, 2.51, 2.52, 2.52, 2.53, 2.55, 2.59], "Si": [2.43]}, "guest_Voronoi_volume_A3": 12.2, "largest_move_of_the_host_A": 0.34, "guest_Bader_charge_e": -0.08, "segregation_energy_eV": -0.14}}, {"form": "in place of Cu, 1.1 Å from the plane", "such_places_per_nm2": 4.17, "r²SCAN": {"site_without_the_guest": {"neighbours": "1 Si at a mean 2.38 Å, 9 Cu at a mean 2.53 Å and 3 C at a mean 3.47 Å", "Voronoi_volume_A3": 12.3}, "guest_to_neighbours_A": {"Cu": [2.4, 2.46, 2.5, 2.51, 2.52, 2.53, 2.53, 2.56, 2.57], "Si": [2.43], "C": [3.29, 3.55, 3.65]}, "guest_Voronoi_volume_A3": 12.2, "largest_move_of_the_host_A": 0.34, "guest_Bader_charge_e": -0.07, "segregation_energy_eV": -0.13}}, {"form": "in place of Cu, 3.2 Å from the plane", "such_places_per_nm2": 4.17, "r²SCAN": {"site_without_the_guest": {"neighbours": "12 Cu at a mean 2.52 Å", "Voronoi_volume_A3": 11.4}, "guest_to_neighbours_A": {"Cu": [2.47, 2.48, 2.5, 2.51, 2.51, 2.51, 2.52, 2.52, 2.53, 2.54, 2.56, 2.56]}, "guest_Voronoi_volume_A3": 11.3, "largest_move_of_the_host_A": 0.07, "guest_Bader_charge_e": 0.05, "segregation_energy_eV": -0.07}}, {"form": "in place of Cu, 3.2 Å from the plane (the tightest site)", "such_places_per_nm2": 4.17, "r²SCAN": {"site_without_the_guest": {"neighbours": "12 Cu at a mean 2.53 Å", "Voronoi_volume_A3": 11.4}, "guest_to_neighbours_A": {"Cu": [2.47, 2.49, 2.5, 2.51, 2.51, 2.52, 2.52, 2.52, 2.52, 2.53, 2.57, 2.6]}, "guest_Voronoi_volume_A3": 11.3, "largest_move_of_the_host_A": 0.09, "guest_Bader_charge_e": 0.08, "segregation_energy_eV": -0.02}}, {"form": "in place of Cu, 3.2 Å from the plane", "such_places_per_nm2": 1.39, "r²SCAN": {"site_without_the_guest": {"neighbours": "12 Cu at a mean 2.53 Å", "Voronoi_volume_A3": 11.5}, "guest_to_neighbours_A": {"Cu": [2.51, 2.51, 2.51, 2.51, 2.52, 2.52, 2.53, 2.53, 2.54, 2.54, 2.54, 2.54]}, "guest_Voronoi_volume_A3": 11.4, "largest_move_of_the_host_A": 0.04, "guest_Bader_charge_e": 0.09, "segregation_energy_eV": 0.04}}, {"form": "in place of Cu, 1.1 Å from the plane (the roomiest site)", "such_places_per_nm2": 4.17, "r²SCAN": {"site_without_the_guest": {"neighbours": "9 Cu at a mean 2.54 Å, 3 Si at a mean 2.83 Å and 3 C at a mean 3.37 Å", "Voronoi_volume_A3": 12.4}, "guest_off_that_site_A": 0.32, "guest_to_neighbours_A": {"Cu": [2.4, 2.43, 2.45, 2.47, 2.5, 2.51, 2.56, 2.57, 2.61], "Si": [2.61, 3.1], "C": [3.28, 3.49, 3.84]}, "guest_Voronoi_volume_A3": 12.3, "largest_move_of_the_host_A": 0.3, "guest_Bader_charge_e": 0.04, "segregation_energy_eV": 0.23}}], "lowest_form": {"segregation_energy_eV": {"r²SCAN": -0.34, "PBEsol": -0.25, "RPBE": -0.33}, "agreement": "The methods agree on the sign. In r²SCAN, PBEsol and RPBE the interface binds the guest. They span 0.09 eV, or 26% of the largest."}, "cohesion": {"method": "The cell is parted between its two materials by 13 Å of vacuum, with a dipole correction, and relaxed. The change in the work of separation is the guest's energy on the faces less that in its lowest form at the interface (Rice and Wang's measure), so a positive one strengthens it and a negative one embrittles it. This is ideal brittle parting, with no plasticity, and it matters only as far as the guest gathers there. r²SCAN relaxed 4 of the potential's forms on the faces. The two materials stay joined at the cell's second interface.", "lab_check": "This sort missed its lab check, of the sign of a guest's effect on adhesion. With the guest in the lowest form that counted on either face, r²SCAN (in some cases r²SCAN+rVV10) had the right sign in 12 of 13 cases where it lowers a measured adhesion, and in 6 of 11 where it raises one (3 of 11 before we found values on oxides' faces unsound, and stopped counting them). With the guest kept on the wire's face those were 9 of 13 and 9 of 11. Most of the measurements are loose, and a bare face can be far more reactive than a real one.", "doubts": ["Some of these results are doubtful; see the notes after them."], "with_the_guest_on_the_face_of_the_wire": {"form": "in place of Cu, in the outermost plane of the face of Cu", "r²SCAN": {"site_without_the_guest": {"neighbours": "9 Cu at a mean 2.52 Å"}, "guest_to_neighbours_A": {"Cu": [2.49, 2.5, 2.5, 2.5, 2.5, 2.5, 2.53, 2.53, 2.54]}, "largest_move_of_the_host_A": 0.06, "guest_Bader_charge_e": 0.0, "change_in_work_function_eV": -0.02, "segregation_energy_eV": -0.44}, "change_in_work_of_separation_eV_per_guest": {"r²SCAN": -0.1, "PBEsol": -0.13, "RPBE": 0.04}, "at_this_coverage": {"r²SCAN": {"J_m2": -0.02, "percent_of_the_clean_work": -0.7}}, "agreement": "In r²SCAN and PBEsol it lowers the work of this parting, which isn't the easiest. In RPBE the value is within 0.05 eV of zero. They span 0.17 eV, or 131% of the largest."}, "with_the_guest_on_the_face_of_the_other_material": {"form": "added, 1.5 Å beyond the outermost plane of the face of SiC", "r²SCAN": {"guest_to_neighbours_A": {"C": [2.26], "Si": [2.36, 2.36, 2.36]}, "largest_move_of_the_host_A": 0.11, "guest_Bader_charge_e": 0.14, "change_in_work_function_eV": -1.09, "segregation_energy_eV": -0.85}, "change_in_work_of_separation_eV_per_guest": {"r²SCAN": -0.5, "PBEsol": -0.69, "RPBE": -0.64}, "at_this_coverage": {"r²SCAN": {"J_m2": -0.11, "percent_of_the_clean_work": -3.4}}, "agreement": "The methods agree on the sign. In r²SCAN, PBEsol and RPBE it lowers the work of separation of the interface. They span 0.19 eV, or 28% of the largest."}, "notes_on_the_results": {"doubts": ["In r²SCAN, PBEsol and RPBE, on the faces, the cell without the guest is magnetic, and the guest can change its moments.", "The clean Cu parts more easily within itself, so this isn't where the joint would break, and its own atoms may also gain by staying on the other face."]}}, "structure": {"about": "The lowest form at the interface, relaxed in r²SCAN, in Å, from the guest outwards. The interface is normal to z.", "cell": [[8.849, 2.189, 0.0], [-6.32, 6.568, 0.0], [0.0, 0.0, 24.691]], "atoms": "Si 0.00 0.00 0.00; Si -0.01 0.00 2.39; Cu -1.28 0.71 -1.98; Cu 0.03 -1.46 -1.98; Cu 1.26 0.75 -1.98; Cu -1.20 -2.21 0.07; Cu -1.32 2.15 0.07; Cu 2.52 0.07 0.07; Cu 1.35 -2.16 0.07; Cu -2.55 -0.08 0.07; Cu 1.21 2.25 0.07; C 1.25 1.23 2.99; C 0.42 -1.71 2.99; C -1.71 0.47 2.99; Cu -2.52 -1.49 -1.99; Cu -0.03 2.93 -1.99; Cu 2.56 -1.44 -1.99; Si 2.93 0.73 2.33; Si -0.85 -2.92 2.33; Si -2.12 2.18 2.33; Si 2.12 -2.19 2.33; Si 0.82 2.93 2.33; Si -2.97 -0.75 2.33; Cu -0.01 1.46 -4.04; Cu -1.26 -0.74 -4.04; Cu 1.27 -0.72 -4.04; Cu -3.80 0.74 -1.95; Cu 2.54 2.92 -1.95; Cu 1.27 -3.66 -1.95; Cu -2.56 2.94 -1.96; Cu -1.26 -3.69 -1.96; Cu 3.82 0.75 -1.96; Cu -3.78 2.17 0.22; Cu 3.81 -2.17 0.15; C 3.36 -0.97 3.00; C -0.86 3.41 3.00; C -2.54 -2.44 3.00; Cu 2.53 1.46 -4.02; Cu -2.53 1.46 -4.02; Cu 0.00 -2.92 -4.02; Cu 5.06 -0.02 0.16; Cu -5.08 0.01 0.22; Si 1.25 1.22 4.89; Si 0.41 -1.71 4.89; Si -1.70 0.48 4.89; C -3.80 2.67 2.99; C -4.65 -0.25 2.99; Cu 1.26 3.63 -4.03; Cu -3.78 -0.72 -4.03; Cu 2.52 -2.91 -4.03; Cu -2.52 -2.93 -4.03; Cu -1.28 3.66 -4.02; Cu 3.80 -0.72 -4.03; Cu 5.06 -1.46 -1.93; Si 5.04 -1.46 2.32; Si -5.07 1.46 2.35; C 1.67 -0.48 5.51; C -0.44 1.70 5.51; C -1.27 -1.22 5.51; Si 3.36 -0.97 4.89; Si -0.86 3.41 4.89; Si -2.54 -2.44 4.89; Cu 0.00 0.00 -6.10; C 2.51 2.43 5.52; C 0.83 -3.41 5.52; C -3.38 0.97 5.52; Cu 1.26 2.19 -6.09; Cu 1.26 -2.19 -6.09; Cu -2.53 0.00 -6.09; Cu 2.53 0.00 -6.09; Cu -1.28 2.19 -6.09; Cu -1.27 -2.20 -6.09; Cu -5.06 1.46 -4.03; Cu 6.31 -2.19 0.16; Cu -6.30 2.21 0.22; Si -3.80 2.67 4.89; Si -4.65 -0.24 4.89; C 3.78 -2.67 5.52; C 4.62 0.24 5.52; Cu 3.78 -2.18 -6.09; Cu -3.80 2.19 -6.09; Si 1.67 -0.49 7.41; Si -0.44 1.70 7.41; Si -1.28 -1.22 7.41; C -6.76 1.95 2.99; Cu -5.06 0.00 -6.09; Cu 5.06 0.00 -6.09; C -0.01 0.00 8.03; Si 2.52 2.43 7.42; Si 0.83 -3.41 7.42; Si -3.38 0.97 7.42; Cu 1.26 0.73 -8.15; Cu -0.01 -1.46 -8.15; Cu -1.27 0.73 -8.15; Si -6.75 1.95 4.89; C 2.94 0.72 8.04; C 2.09 -2.18 8.04; C 0.83 2.91 8.04; C -0.86 -2.92 8.04; C -2.12 2.19 8.04; C -2.95 -0.73 8.04; Cu 2.52 -1.45 -8.16; Cu -0.02 2.92 -8.15; Cu -2.53 -1.47 -8.16; Si 3.78 -2.67 7.42; Si 4.63 0.24 7.42; C 6.73 -1.95 5.52; Cu 2.52 2.92 -8.14; Cu 1.26 -3.64 -8.14; Cu -3.80 0.73 -8.14; Cu 3.80 0.73 -8.16; Cu -1.27 -3.66 -8.15; Cu -2.54 2.93 -8.15; Cu 6.31 -2.20 -6.09; Cu -6.33 2.19 -6.09; C -5.07 1.46 8.03; C 5.04 -1.46 8.05; Cu 5.05 -1.46 -8.16; Si -0.01 0.00 9.92; Si 6.73 -1.95 7.42; Cu 1.26 -0.71 -10.22; Cu -0.03 1.45 -10.21; Cu -1.26 -0.74 -10.21; Si 2.94 0.73 9.94; Si 2.08 -2.19 9.95; Si 0.83 2.91 9.95; Si -0.86 -2.93 9.94; Si -2.12 2.20 9.94; Si -2.95 -0.72 9.95; Cu 2.53 1.46 -10.21; Cu -0.02 -2.94 -10.21; Cu -2.55 1.47 -10.20; C 1.26 1.20 10.56; C 0.39 -1.70 10.56; C -1.68 0.50 10.56; Cu 2.50 -2.89 -10.21; Cu 1.24 3.62 -10.21; Cu -3.77 -0.73 -10.21; Cu 3.80 -0.71 -10.24; Cu -1.30 3.65 -10.24; Cu -2.53 -2.94 -10.24; C 3.35 -0.98 10.57; C -0.85 3.40 10.57; C -2.54 -2.43 10.57; Si -5.07 1.46 9.94; Si 5.04 -1.46 9.96; Cu -5.07 1.46 -10.19; C -4.64 -0.25 10.51; C -3.81 2.68 10.51; Cu -0.01 0.00 -12.31; Cu 1.30 2.08 -12.26; Cu 1.14 -2.17 -12.26; Cu -2.47 0.09 -12.26; Cu 2.56 -0.03 -12.31; Cu -1.27 2.24 -12.31; Cu -1.32 -2.21 -12.31; C -6.76 1.94 10.51; Cu -3.84 2.28 -12.23; Cu 3.73 -2.14 -12.32; Cu -4.98 -0.01 -12.23; Cu 5.11 0.01 -12.32; Cu -6.39 2.11 -12.23; Cu 6.28 -2.26 -12.32"}, "run_times": ["relaxations with the learned potential PET-MAD, which propose the guest's sites, 3 runs (108 to 163 atoms): 118 to 417 s each on 16 vCPUs (AMD EPYC, Intel Xeon).", "r²SCAN relaxation, 15 runs (108 to 164 atoms): 94 to 399 s each on 8 vCPUs (AMD EPYC).", "r²SCAN single point, with a search for lower electronic states, in the DFT code, 9 runs (108 to 163 atoms): 354 to 636 s each on 16 vCPUs (AMD EPYC).", "PBEsol stresses of the perfect crystal, for its lattice, in the DFT code (1 atoms): 4 s on 16 vCPUs (AMD EPYC).", "PBEsol single point, with a search for lower electronic states, in the DFT code, 2 runs (108 atoms): 325 to 428 s each on 8 vCPUs (AMD EPYC).", "RPBE stresses of the perfect crystal, for its lattice, in the DFT code (1 atoms): 5 s on 16 vCPUs (AMD EPYC).", "RPBE single point, with a search for lower electronic states, in the DFT code, 2 runs (108 atoms): 426 to 472 s each on 8 vCPUs (AMD EPYC).", "r²SCAN single point, with a search for lower electronic states, in the DFT code, 3 runs (163 atoms): 42 to 86 s each on one H200.", "PBEsol single point, with a search for lower electronic states, in the DFT code, 3 runs (163 atoms): 23 to 76 s each on one H200.", "RPBE single point, with a search for lower electronic states, in the DFT code, 3 runs (163 atoms): 24 to 63 s each on one H200.", "r²SCAN relaxation, 2 runs (163 atoms): 25 to 30 s each on one H200.", "r²SCAN relaxation, 3 runs (163 to 164 atoms): 592 to 1,438 s each on 16 vCPUs (AMD EPYC, Intel Xeon).", "r²SCAN relaxation (163 atoms): 24 s on one H100.", "r²SCAN single point, with a search for lower electronic states, in the DFT code (164 atoms): 1,539 s on 32 vCPUs (Intel Xeon).", "PBEsol single point, with a search for lower electronic states, in the DFT code (164 atoms): 653 s on 32 vCPUs (AMD EPYC).", "RPBE single point, with a search for lower electronic states, in the DFT code (164 atoms): 666 s on 32 vCPUs (AMD EPYC).", "PBEsol single point, with a search for lower electronic states, in the DFT code (163 atoms): 83 s on one H100.", "RPBE single point, with a search for lower electronic states, in the DFT code (163 atoms): 65 s on one H100."]}